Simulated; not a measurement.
{"formula": "Mg5Pd6Cu", "space_group": "Immm", "property": "plasma frequency and Fermi velocity", "method": {"name": "r²SCAN", "program": "The DFT code and BoltzTraP2 26.3.1", "known_error": "In our tests on 28 metals, its plasma frequencies missed the measured ones by 13% in the median and were mostly too high, most of all in the magnets Fe and FeSn, at 1.7 and 2.6 times the measured."}, "notes": ["BoltzTraP2 interpolated the bands from 4098 irreducible k-points. The sums over the Fermi surface are at 300 K, without spin–orbit coupling. The plasma frequency is Drude's, unscreened. All electrons are taken to have one mean free path λ, which isn't calculated. Correlations that make electrons heavier are left out."], "values": {"plasma_frequency_eV": 6.26, "rms_fermi_velocity_1e5_m_per_s": 8.47, "resistivity_times_mean_free_path_1e-16_ohm_m2": 11.1, "lowest_plasma_frequency_eV": 4.87, "highest_plasma_frequency_eV": 6.94, "resistivity_times_mean_free_path_along_best_axis_1e-16_ohm_m2": 9.13, "resistivity_times_mean_free_path_along_worst_axis_1e-16_ohm_m2": 18.8}, "structure": {"cell": {"a": 4.467, "b": 6.071, "c": 13.419}, "sites": [["Mg", "2a", 0, 0, 0], ["Mg", "4i", 0, 0, 0.3334], ["Mg", "4j", 0.5, 0, 0.166], ["Pd", "4h", 0, 0.2435, 0.5], ["Pd", "8l", 0, 0.2537, 0.1645], ["Cu", "2d", 0.5, 0, 0.5]], "relaxed_in": "r²SCAN", "starting_structure": "a calculated one from the Alexandria database"}, "ground_state": {"method": "r²SCAN", "program": "dft", "energy_above_hull_meV_per_atom": 6, "magnetic_order": "none"}, "notes_on_the_results": {"notes": ["The plasma frequency is 6.94 eV along a, 6.77 along c and 4.87 along b, with a root mean square of 6.26. On their own k-mesh, these sums have 0.32 states per eV and atom at the Fermi level.", "The resistivity times λ is 9.13 × 10⁻¹⁶ Ω m² along a, 9.35 along c and 18.8 along b, with a harmonic mean of 11.1."]}, "run_times": {"this_property": ["r²SCAN single point with band energies, 14 runs (12 atoms, 243 k-points): from 11 s (bands at 77 k-points) to 30 s (bands at 820 k-points) on 16 vCPUs, summing to 4.9 min.", "BoltzTraP2, band interpolation and Boltzmann transport, 4 runs (12 atoms, 7 bands): from 12 s (77 irreducible k-points) to 24 s (1,331 irreducible k-points) on 4 vCPUs (AMD EPYC), summing to 73 s.", "BoltzTraP2, band interpolation and Boltzmann transport (12 atoms, 7 bands, 4,098 irreducible k-points): 56 s on 32 vCPUs (Intel Xeon).", "Together these used 1.9 vCPU-hours."]}}